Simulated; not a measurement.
{"property": "capture of carriers at a defect's level", "host": "silicon", "formula": "Si", "space_group": "Fd-3m", "defect": "S on a site of Si next to an interstitial C", "symbol": "S_Si–C_i", "level": "(+1/0)", "series": ["Capture at the levels of S_Si–C_i in silicon", "Capture at the (+1/0) level of S_Si in silicon, alone and with a neighbouring defect", "Capture at the (+1/0) level of C_i in silicon, alone and with a neighbouring defect"], "method": "Every value is calculated by DFT, and not measured, in our plane-wave PAW DFT code. Each is under its method's name: the screened hybrid HSE06; DD-r²SCAN, which is r²SCAN with a share of 1/ε∞ = 0.089 of unscreened exact exchange; the middle-range hybrid HISS; or plain r²SCAN, whose gap is too narrow. The cell has 216 sites, on r²SCAN's lattice, with a shifted 2×2×2 k-mesh and smooth cutoffs centred on 390 eV (HSE06, DD-r²SCAN, HISS and r²SCAN). Each charge's start came from a search of many sites, shapes and spins in r²SCAN and HSE06, on an earlier build. HSE06 relaxed those starts. To find two states that a downhill path joins, one charge's structure is then given the other charge and relaxed. Each method relaxed both states at those spins, and followed each along the line through the minima, with closed shells kept unpolarised. Lower electronic states were searched for at both minima's structures, and not at the other points. The points take a looser SCF tolerance than the default, which moved a test's energy by under 0.2 meV. Where the carrier leaves its orbital on the defect, the difference of the two curves is extended as a straight line. Levels have Kumagai and Oba's correction (Phys. Rev. B 89, 195205), and count from that method's own band edges. Cross-sections follow Alkauskas, Yan and Van de Walle (Phys. Rev. B 90, 075202), on each method's anharmonic curves. All take HSE06's electron–phonon coupling with the bands within 26 meV of the edge, uncorrected for the cell's charge, and a point charge's Sommerfeld factor at HSE06's harmonic mean mass. That analysis is by our own code. There is no spin–orbit coupling, dispersion term, vibrational entropy or narrowing of the gap by vibrations.", "lab_check": {"result": "This kind missed most of the marks that were set before it was compared with measurements. Only its levels passed. The figures are HSE06's, mostly for Si, Ge and GaN, and no gate oxide or silicon nitride was checked.", "levels": "Passed in HSE06 and DD-r²SCAN, and missed in the other two. 55 of 57 were found, and missed by 0.13 eV on average (10% of the gap), and by up to 0.67. DD-r²SCAN's missed by 0.13, HISS's by 0.18 and r²SCAN's by 0.28. Differences within a host missed by 0.14 eV, which is 90% of their mean size, though those over 0.2 eV had the right sign in 93% of pairs. The only three in oxides (Ga₂O₃ and ZnO) were all about 0.4 eV too shallow (34 to 71% of their depth). HSE06's gaps of GaN and AlN are 8% too narrow, and the other hybrids' 5 to 16% too wide. Oxides' gaps may be further off.", "relaxation_energies": "Missed. 20 were too large by 0.17 eV on average (53% of the measured mean), as an offset and not a factor, and the other hybrids' were larger still. In GaN about 0.07 eV of that comes from how the measured ones are defined. Changes within a host were good to 28%, and those over 0.1 eV had the right sign in 96% of pairs. Ten phonon energies were 37% too low, largely as they leave out the ions beyond the cell.", "light": "Missed. All 16 energies were too low, by 0.45 eV on average (17%; DD-r²SCAN's missed by 12% and HISS's by 11%) and by up to 1.3 in ZnO, though changes over 0.2 eV within a host all had the right sign. Ten widths in GaN were within 11% on average, but their order was unreliable.", "cross_sections": "Missed badly. 30 of 44 got a value. The 16 that release under three times their relaxation energy were off by a median factor of 10, and by up to 10⁵. The other 14 were off by a median factor of about 6,000, and by up to 10¹⁰ or more, nearly all too low, as were all 7 at attractive centres.", "barriers": "Missed. The cross-sections' own had a value for only 11, which missed by 0.02 eV on average, or as much as their size. Of the 16 classical barriers on the curves, 8 were under 0.1 eV, and the rest were 0.12 to 2.3 eV. So a high barrier or a small cross-section here doesn't show that the real capture is slow."}, "known_error": "A random sample, of 69 levels of 25 defects, was repeated in HSE06 in a cell about twice as large, at one k-point. In gaps over 2 eV the levels moved by 0.3% of the gap on average, the relaxation energies by 1.5% of their mean and the barriers by 5% of theirs. In narrower gaps those were 1.3%, 7% and 27%, the last mostly in a few cases. Cross-sections typically moved under twofold, but at worst by over 10⁵ (in Ge). By the later, fuller set of those repeats, about one in nine distances between the minima, and one in seven Huang–Rhys factors, moved by 10% or more. Searching 26 crossings in all coordinates changed their barriers by about 20% of their mean, and lowered 5 by over 0.1 eV. In a small cell, VASP's HSE06 repeated 172 sums of the two relaxation energies to 0.3% of their mean in the wider gaps, and to 0.5% in the narrower. In one more it ended in another electronic state, and was 55% higher. A barrier that rests on an extended curve is rough. Searching 61 defects again, with three times the random moves, found a lower state at 7 of their 183 stable charges (4%).", "definitions": "Q is the mass-weighted distance along the straight line from the higher charge's minimum (x = 0) to the lower's (x = 1). A charge's relaxation energy is its energy at the other's structure above its own minimum. Its phonon energy is from the cell's curvature along Q about that minimum, and its Huang–Rhys factor counts the phonons in its relaxation. A barrier on the curves is the least classical energy at which the two states meet, with the carrier at its band's edge. Tunnelling or a crossing off the line can make a real activation energy far lower, and a repulsive centre's field adds to it. Marcus's is (released − λ)²/4λ, for the mean relaxation energy λ, where the two are within twofold. A capture is inverted if it releases more than the final charge's relaxation energy. Light's energies are vertical ones, between the level and that band's edge. They're given where they lie in the gap and both charges keep the carrier on the defect, and don't show that it glows. A width is at half height, for a Gaussian. It takes one vibration along the line for all those in the cell, and so is narrower than they would give wherever soft and stiff ones both take part. A cross-section is for direct capture by many phonons alone, into one final structure, and is the coefficient over √(3kT/m), with the density-of-states mass. It leaves out capture through excited or hydrogen-like states, other vibrations, Auger capture and light, so a real one can be far larger. The carrier is taken to be in its band, though many oxides trap holes by themselves. A host's atom between the sites, with an empty site beside it, has sometimes just swung aside by about 1 Å, with its bonds whole. A small v is a vacancy.", "notes_with_values_in_HSE06_unless_they_name_another_method": ["Some of these results are doubtful; see the notes after them."], "band_gap_eV": {"HSE06": 1.14, "DD-r²SCAN": 1.15, "HISS": 1.42, "r²SCAN": 0.77}, "level_above_valence_band_eV": {"HSE06": 0.17, "DD-r²SCAN": 0.17, "HISS": 0.36, "r²SCAN": -0.02}, "distance_between_the_minima_u½Å": {"HSE06": 0.96, "DD-r²SCAN": 0.94, "HISS": 1.02, "r²SCAN": 0.86}, "longest_move_of_an_atom_Å": {"HSE06": 0.07, "DD-r²SCAN": 0.07, "HISS": 0.08, "r²SCAN": 0.07}, "states": [{"charge": 1, "net_spin_μB": 1, "structure_in_HSE06": "One C lies 0.87 Å from a 4-fold site of Si, with 1 S at 1.73 Å and 2 Si at 1.89 Å. One S lies 0.92 Å from a 4-fold site of Si, with 1 C at 1.73 Å and 3 Si at 2.26 to 2.82 Å. Those two atoms are 1.73 Å apart.", "relaxation_energy_eV": {"HSE06": 0.11, "DD-r²SCAN": 0.1, "HISS": 0.14, "r²SCAN": 0.07}, "phonon_energy_meV": {"HSE06": 31, "DD-r²SCAN": 31, "HISS": 33, "r²SCAN": 29}, "Huang_Rhys_factor": {"HSE06": 3.5, "DD-r²SCAN": 3.3, "HISS": 4.2, "r²SCAN": 2.5}}, {"charge": 0, "net_spin_μB": 0, "structure_in_HSE06": "One C lies 0.89 Å from a 4-fold site of Si, with 1 S at 1.70 Å and 2 Si at 1.84 Å. One S lies 0.85 Å from a 4-fold site of Si, with 1 C at 1.70 Å and 3 Si at 2.23 to 2.78 Å. Those two atoms are 1.70 Å apart.", "relaxation_energy_eV": {"HSE06": 0.11, "DD-r²SCAN": 0.11, "HISS": 0.15, "r²SCAN": 0.09}, "phonon_energy_meV": {"HSE06": 33, "DD-r²SCAN": 33, "HISS": 35, "r²SCAN": 32}, "Huang_Rhys_factor": {"HSE06": 3.5, "DD-r²SCAN": 3.4, "HISS": 4.2, "r²SCAN": 2.7}}], "electron_capture": {"reaction": "S_Si–C_i(+1) + e⁻ → S_Si–C_i(0)", "centre": "attractive", "energy_released_eV": {"HSE06": 0.97, "DD-r²SCAN": 0.97, "HISS": 1.06, "r²SCAN": 0.79}, "barrier_rests_on_an_extended_curve_in": "r²SCAN", "barrier_on_the_curves_eV": {"HSE06": 1.75, "DD-r²SCAN": 1.87, "HISS": 1.48, "r²SCAN": 1.54}, "Marcus's_barrier_eV": {"HSE06": 1.69, "DD-r²SCAN": 1.76, "HISS": 1.46, "r²SCAN": 1.58}, "emitted_light_eV": {"HSE06": 0.86, "DD-r²SCAN": 0.86, "HISS": 0.92, "r²SCAN": 0.71}, "its_width_at_0_K_eV": {"HSE06": 0.14, "DD-r²SCAN": 0.14, "HISS": 0.17, "r²SCAN": 0.12}, "absorbed_light_that_frees_the_carrier_eV": {"HSE06": 1.08, "DD-r²SCAN": 1.08, "HISS": 1.21}, "doubts_on_the_cross_section": "In HSE06 the capture releases over three times its relaxation energy, where one vibration gives far too little, and other routes usually take over. An attractive centre often captures much faster through its hydrogen-like states.", "direct_multiphonon_cross_section_at_300_K_cm²": {"HSE06": "under 1e-24", "DD-r²SCAN": "under 1e-24", "HISS": "under 1e-24", "r²SCAN": "under 1e-24"}, "in_HSE06": {"coupling_eV_per_u½Å": 0.016, "coupling_taken_at": "S_Si–C_i(0)", "Sommerfeld_factor_at_300_K": 7.4}}, "hole_capture": {"reaction": "S_Si–C_i(0) + h⁺ → S_Si–C_i(+1)", "centre": "neutral", "energy_released_eV": {"HSE06": 0.17, "DD-r²SCAN": 0.17, "HISS": 0.36, "r²SCAN": -0.02}, "barrier_rests_on_an_extended_curve_in": "HSE06 and DD-r²SCAN", "barrier_on_the_curves_eV": {"HSE06": 0.01, "DD-r²SCAN": 0.01, "HISS": 0.1, "r²SCAN": 0.03}, "Marcus's_barrier_eV": {"HSE06": 0.01, "DD-r²SCAN": 0.01, "HISS": 0.08, "r²SCAN": 0.03}, "emitted_light_eV": {"HSE06": 0.06, "DD-r²SCAN": 0.07, "HISS": 0.22}, "its_width_at_0_K_eV": {"HISS": 0.16}, "absorbed_light_that_frees_the_carrier_eV": {"HSE06": 0.28, "DD-r²SCAN": 0.28, "HISS": 0.51, "r²SCAN": 0.07}, "direct_multiphonon_cross_section_at_300_K_cm²": {"HSE06": 1.7e-14, "DD-r²SCAN": 1.5e-14, "HISS": 2.7e-15}, "its_range_among_the_hybrids_in_decades": 0.8, "in_HSE06": {"coupling_eV_per_u½Å": 0.035, "coupling_taken_at": "S_Si–C_i(+1)", "Sommerfeld_factor_at_300_K": 1.0, "coefficient_at_300_K_cm³_per_s": 2.6e-07, "cross_section_cm²": {"150 K": 2.3e-14, "450 K": 1.3e-14}, "its_activation_energy_near_300_K_eV": -0.01}}, "agreement_between_methods": {"the_level_lies": {"in the gap's lower half": "HSE06, DD-r²SCAN and HISS", "outside the gap": "r²SCAN"}, "the_lower_barrier_on_the_curves_is": {"the hole's": "HSE06, DD-r²SCAN, HISS and r²SCAN"}, "the_electron's_capture_is": {"inverted": "HSE06, DD-r²SCAN, HISS and r²SCAN"}, "the_hole's_capture_is": {"inverted": "HSE06, DD-r²SCAN and HISS", "not inverted": "r²SCAN"}, "range_of_λ_among_the_hybrids_as_percent_of_its_mean": 32}, "atoms_in_HSE06": {"orbital_that_takes_the_carrier": "By Löwdin's projections at x = 0.5 and one k-point, which can make like atoms differ, it has 50% on C1 (mostly p), and 6% on the half of the atoms that is furthest from the defect.", "bonds_and_near_distances_that_change_most_Å_from_+1_to_0": ["Si2–C1 1.887 → 1.842", "Si1–C1 1.887 → 1.842", "C1–S1 1.734 → 1.696", "Si4–S1 2.263 → 2.231", "Si3–S1 2.263 → 2.231", "Si5–Si2 2.353 → 2.338"], "columns": "atom | place at x = 0, in Å from the defect's middle | move to x = 1, in Å | moments at x = 0 and 1, in μB", "nearest_atoms": ["S1 | -0.12 0.12 0.85 | 0.04 -0.04 -0.05 | 0.06 0.00", "C1 | 0.12 -0.12 -0.85 | 0.01 -0.01 -0.02 | 0.46 0.00", "Si1 | -1.11 1.11 -1.60 | 0.03 -0.03 0.01 | 0.05 0.00", "Si2 | 1.37 -1.38 -1.47 | -0.03 0.03 -0.01 | 0.04 0.00", "Si3 | 1.64 1.29 1.66 | -0.04 -0.03 0.01 | 0.03 0.00", "Si4 | -1.29 -1.64 1.66 | 0.03 0.04 0.01 | 0.03 0.00", "Si5 | 0.12 -2.88 -2.78 | 0.02 0.00 0.00 | 0.03 0.00"]}, "curves_in_HSE06": {"columns": "x | Q in u½Å | the cell's energy in eV above its own minimum, of S_Si–C_i(+1) | of S_Si–C_i(0). Brackets mark a point that the curve leaves out, as one charge's electrons are changing their state there or before it, and a dash one that wasn't obtained.", "points": ["-5.23 | -5.04 | 2.581 | 3.693", "-3.77 | -3.63 | 1.386 | 2.278", "-2.42 | -2.33 | 0.590 | 1.229", "-1.15 | -1.11 | 0.137 | 0.507", "0.00 | 0.00 | 0.000 | 0.114", "0.25 | 0.24 | 0.007 | 0.065", "0.50 | 0.48 | 0.026 | 0.029", "0.75 | 0.72 | 0.060 | 0.007", "1.00 | 0.96 | 0.106 | 0.000", "2.10 | 2.02 | (0.464) | 0.147", "3.20 | 3.09 | (1.001) | 0.614", "4.28 | 4.13 | – | 1.415", "5.38 | 5.19 | – | 2.617"]}, "host_crystal": {"primitive_cell_Å": ["0.0000 2.7221 -2.7221", "-2.7221 -2.7221 0.0000", "0.0000 2.7221 2.7221"], "supercell_matrix": [[-3, -6, -3], [-3, 0, 3], [-3, 0, -3]], "nearest_image_Å": 16.3, "means_over_directions_in_HSE06": {"optical_permittivity": 11.22, "static_permittivity": 11.2}, "masses_of_one_band_and_valley_in_HSE06": {"electron": {"density_of_states": 0.32, "harmonic_mean": 0.26}, "hole": {"density_of_states": 0.57, "harmonic_mean": 0.22}}}, "notes_on_the_results": {"notes_with_values_in_HSE06_unless_they_name_another_method": ["The search for starts, in HSE06 or r²SCAN, met a state a little under its own lowest S_Si–C_i(0), at this charge or another, in which the host had rearranged further or another defect had formed. That state wasn't taken as a start.", "When the lowest S_Si–C_i(0) was given a hole, a carrier stayed spread over the cell as it relaxed.", "In r²SCAN the level lies outside the gap, so one of the two charges would give up its carrier to a band."]}, "run_times": ["HSE06 relaxation and search for lower electronic states in our DFT code, 4 runs (217 atoms): 31 to 46 s each on one H200.", "HSE06 in our DFT code: both charges' relaxations, the points of both curves, and the searches for lower electronic states (217 atoms): 310 s on one H200.", "HSE06 relaxation of the perfect supercell, and band edges in the primitive cell, in our DFT code (216 atoms): 16 s on one H200.", "HSE06 electron–phonon couplings with the band edges in our DFT code (217 atoms): 308 s on one H200.", "DD-r²SCAN in our DFT code: both charges' relaxations, the points of both curves, and the searches for lower electronic states (217 atoms): 413 s on one H200.", "DD-r²SCAN relaxation of the perfect supercell, and band edges in the primitive cell, in our DFT code (216 atoms): 20 s on one H200.", "HISS in our DFT code: both charges' relaxations, the points of both curves, and the searches for lower electronic states (217 atoms): 342 s on one H200.", "HISS relaxation of the perfect supercell, and band edges in the primitive cell, in our DFT code (216 atoms): 29 s on one H200.", "r²SCAN in our DFT code: both charges' relaxations, the points of both curves, and the searches for lower electronic states (217 atoms): 4,114 s on 32 vCPUs (Intel Xeon).", "r²SCAN relaxation of the perfect supercell, and band edges in the primitive cell, in our DFT code (216 atoms): 44 s on 32 vCPUs (AMD EPYC)."]}